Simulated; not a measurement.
{"material": "amorphous SiO₂/largely crystalline HfO₂ with an oxide layer of 75% Mo and 25% V", "family": "dipole layers between amorphous silica and largely crystalline hafnia", "design": {"dopant": "V", "codopant": "Mo", "share": 75}, "added_cations_1e14_per_cm2": {"Mo": 5.44, "V": 1.81}, "method": "Learned potentials made this structure. NEP89 quenched the two films, and PET-MAD relaxed them, and then, with every mass set to 25 u, melted the middle of the stack at 5000 K, held it at 3200 K for 4.5 ps, cooled it to 1400 K in 9 ps and then to 100 K, and relaxed it. r²SCAN at 500 eV (PAW, Γ point, dipole correction) then relaxed it for up to 12 steps, towards 0.12 eV/Å. Atoms tagged 0 stayed where the potentials put them, and those tagged 2 moved as one body. The undoped stacks' and crystalline oxides' values were calculated beforehand in the DFT code, with the same PAW files. A threshold shift is the vacuum step of a blank, which is the same stack with a layer of HfO₂, less this stack's.", "check_against_measurements": "This method missed its check: for six elements, differences between mean shifts were 0.32 V off, where 0.25 was allowed and predicting no change gives 0.44. That supports a large change's direction, and not its size. The other quantities are unchecked. No measured shift was compared for Mo. No measured shift was compared for V.", "limits": "There is no silicon channel, gate metal or fixed charge, and the layer was put at the interface by hand. The potentials have no explicit long-range electrostatics. PET-MAD's energies favour large dipoles more than r²SCAN's do, so it probably exaggerates differences between layers. The slab's free faces can set its gap. The melt's height is fixed by an assumed volume for each oxide, which the added thickness mostly repeats.", "note": "This is one small glass. Its step scatters from glass to glass by 0.6 to 1.2 V, depending on the layer, so only the mean of many is a prediction. A state's shares are as the DFT code divides it among the atoms, and another division would give other shares.", "zero_of_the_shifts": "The blank only adds HfO₂ to HfO₂, which should shift nothing, yet its vacuum step lies 0.26 ± 0.05 V from that of the stack with no layer, for an unknown cause. So the zero of these shifts is unsure by about that much, and those from the blank were mostly more negative than the measured ones. This layer's mean shift is negative from the blank and positive from the stack with no layer, so the calculation doesn't show which way it moves a threshold.", "threshold_shift_of_all_cells_V": {"mean": -0.216, "standard_error": 0.086, "cells": 121, "mean_from_the_stack_with_no_layer": 0.033}, "r2SCAN": {"vacuum_step_hafnia_less_silica_eV": -1.381, "slab_gap_eV": 2.072, "highest_filled_state_shares": {"O": 0.96, "Si": 0.0, "Hf": 0.04, "Mo": 0.0, "V": 0.0}, "lowest_empty_state_shares": {"O": 0.39, "Si": 0.0, "Hf": 0.02, "Mo": 0.58, "V": 0.02}, "threshold_shift_V": 0.236, "largest_force_left_eV_per_angstrom": 1.255, "dopants": {"Mo": {"effective_coordination_number": 3.73, "oxygen_bond_angstrom": 1.771, "share_of_its_oxygens_on_Si": 0.05, "share_of_its_oxygens_on_Hf": 0.27}, "V": {"effective_coordination_number": 3.69, "oxygen_bond_angstrom": 1.706, "share_of_its_oxygens_on_Si": 0.12, "share_of_its_oxygens_on_Hf": 0.25}}, "Si_O_Si_bridges": 47, "oxygens_on_one_Si": 2, "O_O_bonds": 0}, "structure_from_the_learned_potentials": {"cell_angstrom": [10.5, 10.5, 31.0], "elements": "O O O O O O O O O Si O O Si Si O Si Si Si O O O O O O O Si O O O O O Si O O O O O O O O O O Si Si Si O Si O O O Si O O O Si Si O O Si Si Si O Si O Si Si O O Si O Si Si O Hf O O Hf Hf Hf O O Hf Hf O O O O Hf O O O O Hf Hf Hf Hf Hf O O O O Hf Hf O O O Hf O Hf O O O Hf Hf O O Hf O O Hf O Hf O O O Hf Hf O O O O O O Hf O O O O O O O O O O O O O O O O O Mo O O Mo Mo Mo O O O O Mo O V O O Mo O O O O O V O O", "tags": "0110111011010100010100100010011100100001110011011111110100010000010011112111221212211112112211111122211222221222112122222212122111112212221211111111111111111111111111111111111", "positions_angstrom": [[2.528, 2.356, 7.907], [2.054, 8.423, 13.314], [8.831, 10.257, 10.766], [9.384, 2.866, 5.634], [2.396, 2.521, 12.438], [0.214, 4.028, 11.966], [9.393, 9.355, 13.036], [5.701, 1.542, 8.292], [4.024, 1.918, 10.419], [1.514, 7.614, 10.058], [9.777, 0.232, 5.903], [1.267, 6.161, 10.766], [1.121, 2.605, 8.681], [9.21, 0.313, 12.261], [4.651, 5.591, 5.364], [5.046, 5.304, 8.518], [5.757, 1.38, 6.679], [9.168, 9.016, 9.768], [10.267, 6.33, 7.719], [8.043, 1.37, 12.756], [6.161, 8.542, 8.021], [0.676, 4.146, 8.524], [4.543, 8.243, 12.646], [8.3, 8.687, 6.352], [2.06, 7.514, 8.505], [2.782, 2.344, 6.288], [3.302, 0.084, 12.223], [6.246, 7.569, 5.578], [6.214, 5.723, 7.486], [7.994, 7.864, 9.677], [0.071, 8.339, 10.202], [10.365, 5.504, 11.314], [2.756, 3.814, 5.6], [6.211, 10.37, 6.205], [6.581, 1.88, 10.702], [10.495, 1.789, 7.839], [9.468, 9.701, 8.358], [2.093, 6.323, 6.195], [4.251, 1.66, 6.066], [2.645, 8.48, 10.786], [1.104, 2.189, 10.214], [5.802, 8.873, 10.538], [6.706, 8.83, 6.524], [8.045, 3.649, 6.22], [3.149, 8.983, 12.225], [5.099, 2.014, 12.802], [3.29, 5.213, 6.183], [7.281, 7.85, 12.479], [0.033, 1.265, 12.352], [5.334, 6.547, 9.568], [3.701, 1.647, 12.001], [5.406, 3.943, 9.353], [6.193, 10.272, 12.594], [9.638, 6.598, 12.302], [1.117, 7.121, 7.233], [6.492, 1.315, 12.232], [1.428, 1.684, 5.639], [7.371, 4.934, 5.392], [9.78, 4.975, 8.486], [0.897, 2.536, 11.786], [6.162, 5.963, 5.881], [6.855, 2.518, 6.244], [9.676, 9.382, 6.787], [8.59, 4.231, 7.66], [10.389, 1.69, 6.207], [6.348, 7.849, 9.439], [3.717, 4.89, 7.713], [0.492, 8.458, 6.542], [5.992, 8.77, 12.134], [9.373, 5.248, 10.031], [5.409, 2.347, 9.665], [8.804, 7.817, 13.038], [3.52, 9.129, 25.636], [3.42, 4.346, 20.279], [8.799, 8.374, 19.974], [5.258, 3.058, 19.592], [1.771, 2.728, 25.206], [1.772, 7.977, 25.203], [0.04, 4.338, 20.296], [7.023, 6.688, 25.572], [3.622, 2.844, 21.658], [3.52, 5.313, 24.105], [5.271, 7.976, 25.204], [5.588, 8.01, 19.499], [0.018, 2.886, 21.772], [3.601, 6.518, 14.931], [7.01, 5.56, 21.972], [0.025, 0.063, 24.105], [6.985, 8.14, 21.707], [1.698, 0.446, 20.103], [0.019, 3.878, 25.629], [5.27, 9.443, 23.816], [1.767, 1.799, 21.535], [5.264, 1.606, 21.442], [5.339, 6.993, 21.588], [10.47, 9.585, 20.292], [7.138, 4.284, 20.278], [8.732, 0.379, 20.039], [0.022, 6.689, 25.572], [3.522, 1.438, 25.578], [1.772, 4.192, 23.814], [7.125, 9.581, 20.208], [3.323, 9.726, 20.128], [8.773, 9.447, 23.812], [1.773, 1.466, 23.624], [8.774, 6.718, 23.618], [8.771, 2.726, 25.199], [0.022, 9.13, 25.63], [8.778, 1.718, 21.514], [7.018, 3.877, 25.625], [5.268, 1.464, 23.618], [7.022, 1.437, 25.569], [8.801, 6.994, 21.5], [1.779, 7.036, 21.462], [5.271, 6.715, 23.62], [5.252, 0.138, 20.018], [5.269, 2.727, 25.199], [8.77, 4.195, 23.811], [8.777, 1.467, 23.616], [0.021, 5.312, 24.104], [1.774, 6.714, 23.62], [7.021, 0.061, 24.103], [10.475, 0.344, 21.968], [3.521, 3.88, 25.632], [0.029, 8.117, 21.782], [7.02, 5.312, 24.104], [3.521, 0.062, 24.109], [1.782, 5.649, 20.024], [8.874, 4.522, 15.903], [9.764, 6.916, 17.244], [3.544, 5.587, 21.947], [3.502, 0.33, 21.93], [1.774, 9.441, 23.812], [8.772, 7.979, 25.2], [7.01, 0.314, 21.938], [3.521, 6.687, 25.576], [0.022, 1.438, 25.576], [5.269, 4.194, 23.809], [1.287, 8.432, 16.087], [7.022, 9.128, 25.629], [6.933, 2.821, 21.651], [1.383, 0.821, 16.086], [0.045, 5.604, 21.95], [3.66, 8.121, 21.433], [5.208, 4.214, 16.082], [8.894, 1.925, 17.22], [6.095, 1.733, 17.09], [1.687, 8.441, 19.947], [8.79, 7.343, 14.608], [5.35, 5.628, 20.065], [6.017, 7.849, 14.932], [5.438, 6.272, 15.086], [3.601, 9.197, 15.284], [8.805, 3.089, 19.974], [1.522, 9.992, 17.11], [9.732, 6.204, 15.723], [4.94, 6.677, 18.371], [8.76, 5.584, 20.086], [3.494, 2.433, 17.325], [6.076, 6.43, 17.046], [6.163, 5.437, 13.818], [7.533, 0.658, 16.965], [7.257, 9.808, 18.052], [2.59, 8.033, 14.943], [4.035, 4.894, 18.252], [1.774, 3.182, 19.977], [4.931, 3.254, 17.534], [0.098, 9.974, 18.154], [7.289, 4.146, 18.118], [7.689, 0.047, 15.414], [10.218, 4.228, 18.146], [0.819, 6.029, 15.126], [8.818, 3.684, 17.466], [3.052, 10.056, 18.049], [3.542, 7.432, 17.814]]}, "structure_after_r2SCAN": {"cell_angstrom": [10.5, 10.5, 31.0], "elements": "O O O O O O O O O Si O O Si Si O Si Si Si O O O O O O O Si O O O O O Si O O O O O O O O O O Si Si Si O Si O O O Si O O O Si Si O O Si Si Si O Si O Si Si O O Si O Si Si O Hf O O Hf Hf Hf O O Hf Hf O O O O Hf O O O O Hf Hf Hf Hf Hf O O O O Hf Hf O O O Hf O Hf O O O Hf Hf O O Hf O O Hf O Hf O O O Hf Hf O O O O O O Hf O O O O O O O O O O O O O O O O O Mo O O Mo Mo Mo O O O O Mo O V O O Mo O O O O O V O O", "tags": "0110111011010100010100100010011100100001110011011111110100010000010011112111221212211112112211111122211222221222112122222212122111112212221211111111111111111111111111111111111", "positions_angstrom": [[2.528, 2.356, 7.907], [2.142, 8.684, 13.649], [8.837, 10.274, 10.759], [9.384, 2.866, 5.634], [2.385, 2.514, 12.43], [0.192, 4.02, 11.962], [9.353, 9.349, 13.025], [5.701, 1.542, 8.292], [4.025, 1.937, 10.415], [1.507, 7.598, 10.081], [9.777, 0.232, 5.903], [1.227, 6.124, 10.725], [1.121, 2.605, 8.681], [9.196, 0.314, 12.261], [4.651, 5.591, 5.364], [5.046, 5.304, 8.518], [5.757, 1.38, 6.679], [9.17, 9.026, 9.77], [10.267, 6.33, 7.719], [8.032, 1.364, 12.769], [6.161, 8.542, 8.021], [0.676, 4.146, 8.524], [4.541, 8.269, 12.795], [8.3, 8.687, 6.352], [2.06, 7.514, 8.505], [2.782, 2.344, 6.288], [3.309, 0.084, 12.187], [6.246, 7.569, 5.578], [6.214, 5.723, 7.486], [7.978, 7.891, 9.708], [0.072, 8.341, 10.191], [10.331, 5.49, 11.302], [2.756, 3.814, 5.6], [6.211, 10.37, 6.205], [6.576, 1.859, 10.705], [10.495, 1.789, 7.839], [9.468, 9.701, 8.358], [2.093, 6.323, 6.195], [4.251, 1.66, 6.066], [2.57, 8.376, 10.999], [1.092, 2.181, 10.212], [5.756, 8.818, 10.589], [6.706, 8.83, 6.524], [8.045, 3.649, 6.22], [3.133, 8.996, 12.383], [5.094, 1.989, 12.8], [3.29, 5.213, 6.183], [7.226, 7.794, 12.592], [0.024, 1.262, 12.355], [5.324, 6.548, 9.561], [3.697, 1.647, 11.991], [5.419, 3.944, 9.349], [6.224, 10.245, 12.603], [9.61, 6.598, 12.277], [1.117, 7.121, 7.233], [6.485, 1.292, 12.234], [1.428, 1.684, 5.639], [7.371, 4.934, 5.392], [9.78, 4.975, 8.486], [0.884, 2.532, 11.783], [6.162, 5.963, 5.881], [6.855, 2.518, 6.244], [9.676, 9.382, 6.787], [8.59, 4.231, 7.66], [10.389, 1.69, 6.207], [6.335, 7.855, 9.451], [3.717, 4.89, 7.713], [0.492, 8.458, 6.542], [5.968, 8.736, 12.184], [9.339, 5.232, 10.023], [5.414, 2.349, 9.663], [8.79, 7.798, 13.059], [3.118, 9.749, 26.623], [2.977, 4.946, 21.252], [8.419, 9.012, 20.943], [4.84, 3.619, 20.433], [1.369, 3.348, 26.193], [1.37, 8.598, 26.191], [-0.368, 4.943, 21.293], [6.621, 7.308, 26.56], [3.245, 3.436, 22.58], [3.118, 5.934, 25.092], [4.87, 8.597, 26.192], [4.555, 8.631, 20.49], [-0.361, 3.497, 22.767], [3.387, 7.069, 15.679], [6.593, 6.198, 22.935], [-0.377, 0.684, 25.092], [6.483, 8.742, 22.496], [1.353, 1.005, 21.043], [-0.383, 4.499, 26.616], [4.868, 10.064, 24.803], [1.366, 2.351, 22.487], [4.867, 2.18, 22.478], [4.836, 7.574, 22.518], [10.142, 10.162, 21.228], [6.736, 4.962, 21.235], [8.405, 1.029, 20.987], [-0.38, 7.31, 26.559], [3.121, 2.059, 26.565], [1.37, 4.813, 24.801], [6.8, 10.274, 21.153], [3.01, 10.221, 21.168], [8.372, 10.068, 24.799], [1.372, 2.086, 24.611], [8.373, 7.339, 24.605], [8.369, 3.346, 26.186], [-0.38, 9.751, 26.617], [8.398, 2.349, 22.501], [6.617, 4.497, 26.612], [4.866, 2.085, 24.605], [6.621, 2.058, 26.556], [8.36, 7.634, 22.471], [1.358, 7.634, 22.497], [4.869, 7.336, 24.608], [4.902, 0.747, 21.033], [4.868, 3.347, 26.186], [8.369, 4.816, 24.798], [8.375, 2.088, 24.603], [-0.381, 5.933, 25.091], [1.372, 7.335, 24.608], [6.62, 0.681, 25.09], [10.11, 0.961, 22.928], [3.12, 4.5, 26.619], [-0.39, 8.736, 22.751], [6.619, 5.933, 25.091], [3.12, 0.682, 25.097], [1.39, 6.25, 21.024], [8.402, 5.068, 16.776], [9.239, 7.826, 17.455], [3.138, 6.169, 22.924], [3.112, 0.932, 22.924], [1.372, 10.062, 24.799], [8.371, 8.6, 26.188], [6.672, 0.935, 22.922], [3.119, 7.308, 26.563], [-0.38, 2.058, 26.563], [4.867, 4.814, 24.797], [1.415, 9.212, 16.481], [6.62, 9.749, 26.616], [6.479, 3.448, 22.562], [1.081, 1.386, 17.281], [-0.377, 6.217, 22.933], [3.192, 8.743, 22.666], [4.918, 4.716, 17.029], [8.445, 2.525, 18.162], [5.643, 2.325, 18.015], [1.356, 8.992, 20.992], [8.854, 7.347, 14.606], [4.888, 6.2, 20.962], [6.309, 7.162, 15.598], [4.988, 6.107, 15.677], [3.851, 9.728, 15.469], [8.402, 3.747, 21.014], [1.305, 10.38, 18.007], [9.35, 6.654, 16.257], [4.12, 7.281, 19.238], [8.356, 6.239, 21.054], [3.069, 2.92, 18.328], [5.269, 7.278, 17.993], [5.04, 5.205, 14.229], [7.096, 1.275, 17.885], [6.848, 10.445, 19.016], [2.675, 8.695, 15.357], [3.472, 5.396, 19.147], [1.346, 3.766, 20.951], [4.457, 3.788, 18.57], [-0.122, 10.161, 19.046], [6.924, 4.778, 19.082], [7.206, 0.657, 16.33], [9.751, 4.897, 19.109], [0.485, 6.238, 16.123], [8.404, 4.324, 18.362], [2.763, 10.506, 19.019], [2.684, 7.898, 18.599]]}, "run_times": ["melt and quench of 2 cells with the learned potential PET-MAD, 64 runs (175 atoms): 3,344 to 6,126 s each on 4 vCPUs (AMD EPYC, Intel Xeon).", "r²SCAN relaxation, 128 runs (175 atoms): 108 to 1,922 s each on 16 vCPUs (AMD EPYC, Intel Xeon).", "HSE06 single point, 3 runs (175 atoms): 608 to 1,364 s each on 16 vCPUs (AMD EPYC, Intel Xeon)."]}